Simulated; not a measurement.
{"formula": "K2GeSe3", "space_group": "P-1", "property": "phonon spectrum", "method": {"name": "harmonic phonons by finite displacements in r²SCAN+rVV10", "program": "The DFT code for the forces and phonopy 4.13 for the interpolation, with our own scripts for the force constants and sums", "known_error": "In our tests of r²SCAN on insulators without moments, the highest optical frequency at Γ, without any longitudinal shift, was typically 1.3% from the measured one (91 crystals) and the entropy at 298 K 1.2% (62), with nine in ten within about 6 and 4%, but one soft polar mode was 30% too low."}, "notes": ["The force constants are from frozen waves at 8 distinct wavevectors, on a superlattice that is at least 13 Å across.", "The LO–TO splitting is from Born charges and ε∞ found by perturbation theory with r²SCAN.", "The optical frequencies at Γ are without the shift of the longitudinal modes.", "The sums over the modes are given whether or not the crystal survives to each temperature, and leave out anharmonicity and thermal expansion.", "An instability between the calculated wavevectors could be missed, as could a weak one to a uniform strain.", "The Debye temperature is that of a Debye spectrum with the same mean frequency, and can lie far from the usual one, which rests on the sound waves.", "The dispersion's lines are in the reciprocal axes of the conventional cell, and run from Γ up to the wave that doubles the primitive cell. A point with * is interpolated, which is least sure for the lowest branches, and can make a real mode imaginary. At ζ = 0 the longitudinal modes have their shift for that direction.", "Wavevectors q are in the reciprocal axes of the conventional cell.", "The remaining notes are on the crystal's structure and ground state.", "The gap in r²SCAN+rVV10 is typically 20 to 30% too narrow, by our tests."], "values": {"has_imaginary_modes": false, "highest_frequency_cm-1": 334, "optical_frequencies_at_gamma_cm-1": [39, 40, 49, 60, 60, 71, 77, 80, 90, 92, 98, 100, 104, 106, 108, 114, 115, 117, 121, 123, 130, 135, 136, 140, 149, 191, 201, 216, 251, 266, 296, 315, 316], "highest_longitudinal_frequency_at_gamma_cm-1": 334, "frequencies_at_zone_boundary_cm-1": {"q = (1/2, 0, 1/2)": [25, 43, 44, 51, 52, 59, 63, 74, 77, 83, 86, 86, 89, 91, 94, 99, 102, 106, 110, 120, 121, 122, 126, 130, 132, 138, 143, 146, 190, 205, 213, 258, 276, 288, 314, 322], "q = (0, 1/2, 0)": [25, 30, 33, 43, 46, 50, 56, 58, 68, 73, 84, 87, 92, 93, 97, 102, 106, 111, 113, 114, 119, 125, 125, 132, 136, 142, 146, 147, 191, 201, 217, 252, 264, 299, 318, 331], "q = (0, 1/2, 1/2)": [26, 30, 34, 39, 39, 42, 49, 59, 64, 75, 80, 92, 94, 96, 101, 104, 106, 110, 116, 120, 121, 125, 125, 127, 129, 139, 142, 149, 192, 205, 217, 257, 267, 300, 319, 325], "q = (1/2, 0, 0)": [26, 34, 41, 51, 57, 58, 61, 66, 74, 85, 90, 90, 93, 95, 96, 98, 102, 108, 110, 112, 117, 121, 123, 128, 139, 140, 144, 146, 190, 202, 213, 254, 278, 288, 318, 319], "q = (0, 0, 1/2)": [26, 27, 31, 32, 45, 45, 50, 56, 73, 79, 81, 89, 93, 97, 97, 104, 107, 108, 110, 113, 116, 124, 128, 134, 136, 140, 145, 150, 192, 205, 217, 259, 282, 296, 315, 320], "q = (1/2, 1/2, 0)": [30, 38, 45, 47, 53, 57, 65, 74, 75, 79, 82, 89, 90, 92, 96, 100, 102, 105, 114, 116, 117, 123, 127, 130, 138, 138, 143, 145, 190, 204, 212, 259, 271, 288, 319, 320], "q = (1/2, 1/2, 1/2)": [36, 40, 42, 49, 53, 57, 59, 67, 72, 85, 86, 88, 90, 93, 96, 104, 108, 109, 110, 112, 116, 117, 125, 132, 137, 141, 143, 144, 191, 203, 213, 259, 269, 292, 318, 318]}, "dispersion_cm-1": {"(ζ, 0, 0)": {"ζ = 0": [0, 0, 0, 39, 40, 49, 59, 60, 71, 80, 82, 90, 92, 98, 100, 105, 106, 111, 114, 117, 121, 123, 123, 130, 136, 138, 146, 149, 191, 201, 216, 251, 277, 296, 315, 318], "ζ = 1/4*": [17, 20, 41, 44, 47, 55, 59, 61, 70, 81, 87, 91, 93, 95, 99, 102, 105, 107, 110, 116, 119, 122, 125, 129, 136, 141, 143, 149, 191, 202, 214, 252, 278, 292, 316, 319], "ζ = 1/2": [26, 34, 41, 51, 57, 58, 61, 66, 74, 85, 90, 90, 93, 95, 96, 98, 102, 108, 110, 112, 117, 121, 123, 128, 139, 140, 144, 146, 190, 202, 213, 254, 278, 288, 318, 319]}, "(0, ζ, 0)": {"ζ = 0": [0, 0, 0, 39, 40, 50, 59, 64, 71, 77, 80, 91, 92, 98, 100, 104, 108, 112, 114, 115, 121, 123, 127, 130, 136, 140, 141, 149, 191, 201, 216, 252, 266, 296, 315, 334], "ζ = 1/4*": [15, 23, 36, 37, 41, 50, 53, 59, 72, 78, 81, 85, 96, 96, 98, 102, 109, 111, 112, 116, 120, 121, 125, 132, 136, 141, 143, 149, 191, 201, 217, 252, 265, 298, 316, 333], "ζ = 1/2": [25, 30, 33, 43, 46, 50, 56, 58, 68, 73, 84, 87, 92, 93, 97, 102, 106, 111, 113, 114, 119, 125, 125, 132, 136, 142, 146, 147, 191, 201, 217, 252, 264, 299, 318, 331]}, "(0, 0, ζ)": {"ζ = 0": [0, 0, 0, 39, 40, 50, 59, 60, 71, 77, 80, 92, 92, 98, 100, 104, 108, 108, 114, 115, 118, 121, 123, 130, 136, 137, 149, 155, 191, 204, 216, 259, 282, 296, 315, 320], "ζ = 1/4*": [14, 18, 29, 37, 41, 49, 50, 58, 71, 79, 80, 89, 93, 98, 100, 103, 108, 109, 112, 115, 117, 121, 125, 132, 135, 140, 147, 152, 191, 205, 216, 259, 282, 296, 315, 320], "ζ = 1/2": [26, 27, 31, 32, 45, 45, 50, 56, 73, 79, 81, 89, 93, 97, 97, 104, 107, 108, 110, 113, 116, 124, 128, 134, 136, 140, 145, 150, 192, 205, 217, 259, 282, 296, 315, 320]}}, "density_of_states": {"bin_width_cm-1": 20, "percent_of_modes": [1, 7, 12, 7, 15, 16, 13, 7, 0, 3, 6, 0, 2, 3, 3, 4, 2]}, "mean_frequency_cm-1": 129, "mean_frequency_by_element_cm-1": {"K": 103, "Ge": 201, "Se": 122}, "debye_temperature_of_the_mean_frequency_K": 247, "widest_gap_cm-1": 34, "branch_groups": [{"branches": 28, "range_cm-1": [0, 156], "kinetic_energy_percent": {"Se": 49, "K": 43}}, {"branches": 1, "range_cm-1": [190, 192], "kinetic_energy_percent": {"Se": 57, "Ge": 41}}, {"branches": 1, "range_cm-1": [201, 205], "kinetic_energy_percent": {"Se": 89}}, {"branches": 1, "range_cm-1": [212, 217], "kinetic_energy_percent": {"Se": 92}}, {"branches": 3, "range_cm-1": [251, 300], "kinetic_energy_percent": {"Ge": 59, "Se": 40}}, {"branches": 2, "range_cm-1": [314, 334], "kinetic_energy_percent": {"Ge": 63, "Se": 37}}], "zero_point_energy_meV_per_atom": 24.0, "vibrational_free_energy_meV_per_atom": {"50 K": 23, "100 K": 16, "200 K": -11, "298 K": -50, "600 K": -211, "1000 K": -484}, "vibrational_entropy_J_per_K_mol_atoms": {"50 K": 7.7, "100 K": 18.2, "200 K": 32.7, "298 K": 42.1, "600 K": 59.1, "1000 K": 71.8}, "isochoric_heat_capacity_J_per_K_mol_atoms": {"50 K": 11.5, "100 K": 18.6, "200 K": 22.8, "298 K": 23.9, "600 K": 24.7, "1000 K": 24.8}, "isochoric_specific_heat_at_298_K_J_per_g_K": 0.37, "mean_on_site_force_constant_N_per_m": {"K": 27, "Ge": 218, "Se": 99}, "rms_displacement_along_one_axis_at_298_K_Å": {"K": 0.18, "Ge": 0.134, "Se": 0.159}, "rms_displacement_along_one_axis_at_0_K_Å": {"K": 0.07, "Ge": 0.045, "Se": 0.053}, "rms_displacement_by_axis_at_298_K_Å": {"K": {"a": 0.186, "b": 0.18, "c": 0.167}, "Ge": {"a": 0.133, "b": 0.136, "c": 0.138}, "Se": {"a": 0.162, "b": 0.162, "c": 0.158}}}, "structure": {"cell": {"a": 6.811, "b": 7.371, "c": 8.497, "alpha": 74.47, "beta": 72.64, "gamma": 66.77}, "sites": [["K", "2i", 0.1004, 0.2023, 0.1176], ["K", "2i", 0.3563, 0.5368, 0.3146], ["Ge", "2i", 0.3594, 0.0596, 0.6872], ["Se", "2i", 0.1564, 0.3874, 0.716], ["Se", "2i", 0.2761, 0.9552, 0.4705], ["Se", "2i", 0.3708, 0.8132, 0.921]], "relaxed_in": "r²SCAN+rVV10", "starting_structure": "a calculated one from the Materials Project"}, "ground_state": {"method": "r²SCAN+rVV10", "program": "dft", "energy_above_hull_meV_per_atom": 0, "magnetic_order": "none"}, "notes_on_the_results": {"notes": ["The zone's boundary is listed only where a wave doubles the cell. The softest mode there has 65% of its kinetic energy on Se, 21% on Ge and 14% on K."]}, "run_times": {"this_property": ["r²SCAN+rVV10 single point, 163 runs: from 9 s (12 atoms, 96 k-points) to 46 s (24 atoms, 48 k-points) on 16 vCPUs, summing to 61 min.", "r²SCAN DFPT permittivity and Born charges with their ground state (12 atoms, 48 k-points, further k-points of its own for the field's response): 35 s on 16 vCPUs (Intel Xeon).", "phonopy, phonon spectrum and thermal properties from given force constants (12 atoms): 8 s on 4 vCPUs (Intel Xeon).", "phonopy, phonon density of states from given force constants (12 atoms): 3 s on 4 vCPUs (Intel Xeon).", "phonopy, phonon dispersion from given force constants (12 atoms): 1 s on 4 vCPUs (Intel Xeon).", "Together these used 17 vCPU-hours."]}}